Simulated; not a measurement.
{"formula": "Na5OsO6", "space_group": "C2/m", "property": "lattice thermal conductivity", "of": {"temperature_K": 600}, "method": {"name": "the phonons' Boltzmann equation with three-phonon, four-phonon and isotope scattering but none by spins, and wave-like tunnelling between branches, on forces from r²SCAN", "program": "The DFT code, phono3py 4.13 and FourPhonon 1.3, with our own scripts for the force constants", "known_error": "In our tests near 300 K, some in PBEsol, crystals that were too anharmonic for this method or had imaginary modes came out at 0.3 to 4 times the measured value."}, "notes": ["The crystal is taken as perfectly ordered, and any mixing of its elements on one kind of site, as in a solid solution, would usually lower the conductivity, and greatly if their masses differ widely.", "The forces are those of the antiferromagnetic state that was calculated, at 0 K. Heat that the spins carry is left out, and so is their scattering of phonons. That scattering would lower the lattice's part, above all where the spins are disordered. In our test at 300 K, MnF₂, MnO and MnTe, and NiO and Fe₂O₃ with a U, came out at 0.7 to 1.4 times their measured conductivities, but Cr₂O₃ at 3.4 times.", "An element's sites are numbered in the order in which the structure lists them.", "Wavevectors q are in the reciprocal axes of the conventional cell.", "The values leave out spin–orbit coupling.", "The remaining notes are on the crystal's structure and ground state.", "The magnetic orders were compared without spin–orbit coupling, which is strong on Os, and can change which is lowest.", "r²SCAN can choose the wrong magnetic order, or give one to a crystal that really has none."], "caution": "Some of these results are doubtful; see the notes after them.", "values": {"conductivity_W_per_m_K": null}, "structure": {"cell": {"a": 5.637, "b": 9.681, "c": 5.546, "beta": 110.55}, "sites": [["Na", "2a", 0, 0, 0], ["Na", "4g", 0, 0.3234, 0], ["Na", "4h", 0, 0.1676, 0.5], ["Os", "2d", 0, 0.5, 0.5], ["O", "4i", 0.2998, 0, 0.7033], ["O", "8j", 0.2116, 0.3595, 0.717]], "relaxed_in": "r²SCAN", "starting_structure": "a calculated one from the Materials Project"}, "ground_state": {"method": "r²SCAN", "program": "dft", "energy_above_hull_meV_per_atom": 0, "magnetic_order": "antiferromagnetic"}, "notes_on_the_results": {"notes": ["The conductivity isn't settled, since at 600 K the calculated widths of its phonons are on average 8.3% of their frequencies, and we trust this perturbation theory only up to 8%. Without four-phonon scattering, whose calculated rates are unsure once they are so high, the mean width would be 4.4%. The fitted force constants give no imaginary phonon.", "The solution itself came to 1.70 W/(m K), as a mean over directions. That and the figures below may be far off, and count as no values. In our tests, crystals that were too anharmonic mostly came out at 0.4 to 0.9 times their measured conductivities, but CuI at 4 times. The force constants were fitted to the forces in 58 randomly displaced supercells, without the long-range forces of Born charges, for which the crystal's gap in r²SCAN is too narrow.", "By direction, the solution came to 1.64 W/(m K) along a, 1.67 along b and 1.63 along c, and its principal values are 1.48, 1.67 and 1.96. The lowest lies 34° from c.", "The heat capacity is 3.31 MJ/(m³ K). In displacements as large as classical thermal motion's, the cubic forces are 29% of the harmonic ones. The strongest bonds set that figure, which says little of a loosely held atom. Over all the modes, most of which carry little heat, the phonons' widths are on average 8.3% of their frequencies, and would be 4.4% without four-phonon scattering. Four-phonon collisions make 22% of the scattering of those that carry the heat.", "Half of the heat is carried by phonons below 64 cm⁻¹, and nine tenths below 537, in a spectrum that reaches 739. Half is carried by free paths of over 5.7 nm, in modes that hold 0.83% of the heat capacity. Half is carried by phonons that are faster than 2.8 km/s, and half by those that live longer than 2.3 ps. These medians follow whichever modes still carry the heat, so more scattering can raise them.", "By frequency, in steps of 100 cm⁻¹ from zero, the shares of the heat are 67, 11, 7, 2, 1 and 9%, with 4% above 600. By branch, counted from the lowest at each wavevector, the first 6 carry 12, 34, 20, 4, 1 and 1%, and the other 30 together 27%.", "These are the 8 modes with the largest shares of the heat on this mesh of 810 wavevectors, each with its number of equivalent wavevectors, its frequency, speed and lifetime, and their joint share: branch 2 at q = (1/9, 1/5, 0), ×4, 32 cm⁻¹, 3.3 km/s, 24 ps, 4.5%; branch 2 at q = (0, 1/5, 1/9), ×4, 34 cm⁻¹, 3.3 km/s, 17 ps, 3.4%; branch 3 at q = (0, 1/5, 0), ×2, 36 cm⁻¹, 5.1 km/s, 12 ps, 3.3%; branch 3 at q = (0, 0, 1/9), ×2, 37 cm⁻¹, 5.1 km/s, 11 ps, 2.9%; branch 3 at q = (1/9, 0, 0), ×2, 39 cm⁻¹, 5.5 km/s, 9.2 ps, 2.8%; branch 2 at q = (0, 1/5, 0), ×2, 22 cm⁻¹, 3.1 km/s, 22 ps, 2.3%; branch 1 at q = (1/9, 0, −1/9), ×2, 22 cm⁻¹, 3.1 km/s, 19 ps, 2.0%; branch 2 at q = (1/9, 0, −1/9), ×2, 24 cm⁻¹, 3.0 km/s, 18 ps, 1.7%. The modes nearest Γ also stand for the longer waves that the mesh misses, so their shares, and those of the lowest frequencies, depend on the mesh. The four-phonon rates are sampled at random, so the lifetime and share of a mode that is scattered mostly that way can be far off.", "It would be 34% higher without four-phonon scattering, the same with one isotope of each element, and the same by relaxation times, which treat every collision as resisting the flow. Tunnelling between modes gives 25% of it, or 0.43 W/(m K), which is left out of the shares of the heat above. Our own correction for the longest sound waves, which phono3py's mesh samples poorly, gives 10% of the conductivity. In grains of 100 nm, whose walls scatter every phonon, it is 1.51 W/(m K), or 89% as much. That includes 0.43 W/(m K) of tunnelling, which was calculated again with the walls' scattering added to the modes' widths. Of the heat in those grains, tunnelling aside, half is carried below 81 cm⁻¹ and nine tenths below 551, and the lowest three branches carry 61%. Tunnelling isn't calculated again for the mean values without four-phonon scattering and with one isotope of each element, but is held at 0.43 W/(m K).", "By the fitted force constants, the lowest optical mode at Γ is 73 cm⁻¹, with 90% of its kinetic energy on Na (84% on Na1); and the lowest mode of the waves that double the cell, at q = (1/2, 1/2, 1/2), is 61 cm⁻¹, with 79% of its kinetic energy on Na (73% on Na1) and 14% on Os. A mode can be low because its atoms are heavy, so these shares needn't show which atom is held most loosely.", "At 600 K its phonons are strongly damped. Heat then also shifts their frequencies, which is left out, and can change the value by a third or more.", "A separate calculation of its harmonic spectrum, by frozen waves, found no imaginary mode at its own wavevectors.", "The remaining notes are on the crystal's structure and ground state.", "Without a U, the gap in r²SCAN of a compound with moments on an open d shell can be several times too narrow."]}, "run_times": {"this_property": ["Drawing of randomly displaced supercells: 2 s on 4 vCPUs (Intel Xeon).", "r²SCAN single point, 62 runs (spin-polarised): from 60 s (72 atoms, 3×3×3 k-mesh) to 7.3 min (120 atoms, 36 k-points) on 16 vCPUs (AMD EPYC), summing to 3.1 h.", "phono3py and FourPhonon, phonon Boltzmann transport with three-phonon scattering and randomly sampled four-phonon processes, after a fit of force constants to given forces (12 atoms, 810 three-phonon q-points): 7.7 min on 16 vCPUs (AMD EPYC).", "Together these used 51 vCPU-hours."]}}